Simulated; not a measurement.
{"formula": "BaSrRh2Sn2", "space_group": "P4mm", "property": "electric field gradients and quadrupole couplings", "method": {"name": "r²SCAN", "program": "dft", "known_error": "In our tests on 74 crystals, none a known magnet or with a U, 83 quadrupole couplings lay typically 10% from the measured ones, but small ones can be far off, and in four salts with nearly degenerate d orbitals Fe's Mössbauer splittings were mostly 1.6 to 3 times too large."}, "notes": ["The gradients are for atoms at rest. Vzz is the tensor's principal value of largest size. A coupling is the size of eQVzz/h, for the isotope's tabulated quadrupole moment Q (Stone, IAEA, INDC(NDS)-0833, 2021). A site's number counts its element's sites in the structure's order.", "Spin–orbit coupling is left out, which can move the gradients at and beside Sn. In our tests it moved some heavy elements' by next to nothing, and Bi's in Bi₂Se₃ by over half.", "The gradients are those of the magnetic state, whose order, uneven filling of the orbitals or slight distortion can give a site a gradient or an asymmetry that the structure's symmetry forbids. Where it makes a site's atoms differ, the largest is given. An NQR line leaves out the hyperfine field of that order, which would split it."], "caution": "Some of these results are doubtful; see the notes after them.", "values": {"sites": {"Ba": {"Vzz_1e21_V_per_m2": -4.83, "asymmetry": 0.0, "Vzz_axis": "along c", "isotope": "137Ba", "quadrupole_coupling_size_MHz": 27.5, "highest_NQR_line_MHz": 13.8}, "Sr": {"Vzz_1e21_V_per_m2": 1.73, "asymmetry": 0.0, "isotope": "87Sr", "quadrupole_coupling_size_MHz": 12.8, "highest_NQR_line_MHz": 2.13}, "Rh": {"Vzz_1e21_V_per_m2": 1.79, "asymmetry": 0.63}, "Sn1": {"Vzz_1e21_V_per_m2": -0.09, "asymmetry": 0.0}, "Sn2": {"Vzz_1e21_V_per_m2": -1.33, "asymmetry": 0.0}}}, "structure": {"cell": {"a": 4.613, "c": 7.818}, "sites": [["Ba", "1a", 0, 0, 0], ["Sr", "1b", 0.5, 0.5, 0.3785], ["Rh", "2c", 0.5, 0, 0.6706], ["Sn", "1a", 0, 0, 0.4954], ["Sn", "1b", 0.5, 0.5, 0.8428]], "relaxed_in": "r²SCAN", "starting_structure": "a calculated one from the Open Quantum Materials Database"}, "ground_state": {"method": "r²SCAN", "program": "dft", "energy_above_hull_meV_per_atom": 29, "magnetic_order": "ferromagnetic", "kind_of_order_is_decided_in_this_method": false}, "notes_on_the_results": {"notes": ["At Sr, Rh, Sn1 and Sn2, a coarser mesh of k-points may change the gradient by up to a quarter, or by 0.04 × 10²¹ V/m² where it is small.", "The remaining notes are on the crystal's structure and ground state.", "The magnetic order is undecided, since the lowest states are too close to rank with confidence. DFT often gives a metal weak moments that the real one lacks, so this one's may not be real."]}, "run_times": {"this_property": ["r²SCAN single point with electric field gradients, 2 runs (6 atoms, spin-polarised): 55 s (1,152 k-points) and 77 s (2,268 k-points) on 16 vCPUs (AMD EPYC)."]}}